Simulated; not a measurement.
{"formula": "Ca2Ni5Zn12", "space_group": "R-3m", "property": "Bader charges", "method": {"name": "r²SCAN, with Bader's analysis of the density", "program": "our DFT code", "known_error": "In our tests on over 100 crystals, our DFT code's and VASP's mean charges of an element differed by 0.01 e in the median, and by about 0.3 e at most, in perchlorates, where our DFT code's match a calculation with all the electrons."}, "notes": ["Sites are numbered by element in the order of the structure's list, and are given only where an element's atoms differ by 0.05 e or more.", "A Bader charge is not an oxidation state: in a salt it's usually smaller, and in an alloy it also counts how the atoms share the space.", "Our own script averages the atoms' charges, and gives any maximum of the density on a bond between two like atoms of a non-metal or metalloid to those atoms.", "Electrons between the atoms, as in an electride, count as an atom's unless the density has a maximum there."], "structure": {"cell": {"a": 8.749, "c": 12.548}, "sites": [["Ca", "6c", 0, 0, 0.3364], ["Ni", "6c", 0, 0, 0.0987], ["Ni", "9d", 0.5, 0, 0.5], ["Zn", "18f", 0.2837, 0, 0], ["Zn", "18h", 0.1573, 0.8427, 0.1825]], "relaxed_in": "r²SCAN", "starting_structure": "a calculated one from the Alexandria database"}, "values": {"mean_charges_e": {"Ca": 1.37, "Ni": -0.34, "Zn": -0.09}, "charges_of_unlike_sites_e": {"Ni1": -0.21, "Ni2": -0.42}, "mean_basin_volumes_Å3": {"Ca": 13.6, "Ni": 13.4, "Zn": 15.3}}, "ground_state": {"method": "r²SCAN", "program": "our DFT code", "energy_above_hull_meV_per_atom": 33, "magnetic_order": "none"}, "run_times": {"this_property": ["Our DFT code, r²SCAN single point with Bader charges (19 atoms, 400 k-points): 37 s on 16 vCPUs (AMD EPYC)."]}}